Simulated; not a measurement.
{"formula": "LaSc2O4", "space_group": "Fd-3m", "property": "orbital make-up of the electronic states", "method": {"name": "r²SCAN, with Löwdin's projections of the states", "program": "our DFT code", "known_error": "In our tests on 61 crystals, our DFT code and VASP agreed within 0.05 eV on a centre and 1 point on a share nine times in ten, but another choice of orbitals often changes a share by 10 to 60% of itself, and typically moves a centre by 0.1 eV, or by 0.3 for an early metal's d and 0.7 for a metal's p."}, "notes": ["Our DFT code projects the states on free atoms' orbitals, made orthogonal by Löwdin's method, and our own script averages over energy, so counts and shares are approximate.", "A shell's centre is the mean energy of the middle 80% of its filled states, over all its element's atoms, and its marks are the means around their 10% and 90% points. Its count includes its share of the bonds, so a formally empty shell has one too.", "What a shell has below the lowest energy that is counted, as in the 2s bands of N, O and F, is left out, so its count can be short.", "Energies are from the Fermi level, and states are counted down to −12 eV. A shell may have gaps between its marks, so its centre is a mean and needn't be a level. Weight in a distant band can pull a mark far out, and the centre too.", "Densities of states are of both spins, and are converged to about 5%, except beside narrow peaks and in dips. Those at the Fermi level are averaged over about 0.1 eV, so beside a steep edge they take in its tail.", "The rest of the states lies in shells that aren't named, such as most elements' outer s, or in no orbital, as between the atoms. Most metals' empty p shells aren't projected on, so their neighbours' counts and shares take in part of that weight.", "The d shells of La and Sc are wide enough to take in part of the neighbours' states, so their weight in the filled states and at the Fermi level can be too high.", "The f shell of La is empty in the free atom, so its count is mixed in from other states, and its weight in the filled states and at the Fermi level depends much on the projection."], "values": {"filled_shells": {"La 5d": {"electrons_per_atom": 1.3, "centre_eV": -6.63, "lower_mark_eV": -7.7, "upper_mark_eV": -3.7}, "La 4f": {"electrons_per_atom": 0.3, "centre_eV": -3.88, "lower_mark_eV": -7.2, "upper_mark_eV": -0.1}, "Sc 3d": {"electrons_per_atom": 1.3, "centre_eV": -5.78, "lower_mark_eV": -7.6, "upper_mark_eV": -0.2}, "O 2p": {"electrons_per_atom": 4.9, "centre_eV": -6.38, "lower_mark_eV": -7.5, "upper_mark_eV": -5.2}}, "states_at_the_fermi_level_per_eV_per_atom": 0.42, "mean_states_per_eV_per_atom_in_ranges_from_the_fermi_level": {"−1.5 to 0 eV": 0.095, "−0.3 to 0 eV": 0.32, "0 to 0.3 eV": 0.53, "0 to 1.5 eV": 1.0}, "shares_at_the_fermi_level_percent": {"Sc 3d": 55, "La 4f": 13, "La 5d": 10, "O 2p": 6, "the rest": 16}, "states_at_the_fermi_level_per_eV_per_atom_of_its_element": {"La 5d": 0.29, "La 4f": 0.38, "Sc 3d": 0.81, "O 2p": 0.045}}, "structure": {"origin_choice": 2, "cell": {"a": 9.286}, "sites": [["La", "8a", 0.125, 0.125, 0.125], ["Sc", "16d", 0.5, 0.5, 0.5], ["O", "32e", 0.2675, 0.2675, 0.2675]], "relaxed_in": "r²SCAN", "starting_structure": "a calculated one from the Alexandria database"}, "ground_state": {"method": "r²SCAN", "program": "our DFT code", "energy_above_hull_meV_per_atom": 140, "magnetic_order": "none"}, "notes_on_the_results": {"notes": ["Within 1.5 eV of the Fermi level the density of states, per eV and atom and averaged over about 0.1 eV, is highest (1.92) at +1.05 eV. Unaveraged, it is under 0.002, as in a gap or a very light band, from about −4.73 to −0.83 eV.", "The remaining notes are on the crystal's structure and ground state.", "Another structure of this formula, one from Alexandria in space group Cmcm, lies 69 meV per atom below the crystal."]}, "run_times": {"this_property": ["Our DFT code, r²SCAN single point with density of states (14 atoms, 7×7×7 k-mesh, 12×12×12 k-mesh for the density of states): 11 s on 16 vCPUs (AMD EPYC)."]}}